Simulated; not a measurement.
{"formula": "CeTaO4", "space_group": "P2_1/c", "property": "infrared spectrum", "method": {"name": "r²SCAN+U (U = 1 eV on Ce), from the harmonic vibrations at Γ and the Born charges, with those charges from Berry phases, and with the electronic permittivity in HSE06", "program": "dft", "known_error": "In our tests of r²SCAN on 200 measured infrared and Raman lines of 41 crystals, half of the frequencies were within 1.6% and nine in ten within 7%, soft ones worst, but no intensity was compared with a measurement; none of those tests was on a magnet."}, "notes": ["In our tests HSE06's electronic permittivity was 5% below the measured one in MnO, and 7 to 25% below PBEsol+U's in four oxides.", "By symmetry, the optical modes are 18Ag + 18Bg, seen in Raman spectra alone; and 17Au + 16Bu, seen in infrared spectra alone.", "Only a few kinds of bond are examined in naming a mode's motion, so it may also stretch others.", "The lines are at their harmonic, transverse frequencies. Stability away from Γ wasn't calculated. Intensities are areas, averaged over directions and for a mole of the formula as it's written. A relative one has the largest as 100, and is null where symmetry forbids the line. Brackets give the direction of the field that is absorbed. Only the main shares of the kinetic energy are given.", "The values leave out spin–orbit coupling.", "The remaining notes are on the crystal's structure and ground state.", "In our tests on UO₂, CeO₂ and CeF₃, the gap in r²SCAN+U was about 1 to 3 eV too narrow (against the measured gaps in Chen and Kaltsoyannis, J. Phys. Chem. C 126, 11426, 2022; Lukens et al., Chemical Science, 2023; and Itoh et al., Journal of Luminescence, 2009).", "r²SCAN+U can choose the wrong magnetic order, or give one to a crystal that really has none."], "caution": "Some of these results are doubtful; see the notes after them.", "values": {"infrared_active_lines": 33, "strongest_line_cm-1": 300, "its_intensity_km_per_mol": 909, "total_intensity_km_per_mol": 8569, "highest_polar_longitudinal_frequency_cm-1": 844, "lines": [{"frequency_cm-1": 53, "symmetry": "Ag", "relative_intensity": null, "raman_active": true, "kinetic_energy": "Ta 89%"}, {"frequency_cm-1": 58, "symmetry": "Bg", "relative_intensity": null, "raman_active": true, "kinetic_energy": "Ce 62%, Ta 32%"}, {"frequency_cm-1": 77, "symmetry": "Au (∥ b)", "relative_intensity": 0, "raman_active": false, "kinetic_energy": "Ce 83%"}, {"frequency_cm-1": 91, "symmetry": "Bu (⊥ b)", "relative_intensity": 29, "raman_active": false, "kinetic_energy": "Ta 53%, Ce 40%"}, {"frequency_cm-1": 94, "symmetry": "Bg", "relative_intensity": null, "raman_active": true, "kinetic_energy": "Ta 51%, Ce 28%, O 22%"}, {"frequency_cm-1": 95, "symmetry": "Ag", "relative_intensity": null, "raman_active": true, "kinetic_energy": "Ce 88%"}, {"frequency_cm-1": 114, "symmetry": "Bg", "relative_intensity": null, "raman_active": true, "kinetic_energy": "Ce 67%, Ta 28%"}, {"frequency_cm-1": 116, "symmetry": "Ag", "relative_intensity": null, "raman_active": true, "kinetic_energy": "Ce 64%, Ta 32%"}, {"frequency_cm-1": 120, "symmetry": "Bu (⊥ b)", "relative_intensity": 28, "raman_active": false, "kinetic_energy": "Ce 57%, O 28%"}, {"frequency_cm-1": 123, "symmetry": "Ag", "relative_intensity": null, "raman_active": true, "kinetic_energy": "Ce 58%, Ta 33%"}, {"frequency_cm-1": 128, "symmetry": "Ag", "relative_intensity": null, "raman_active": true, "kinetic_energy": "Ce 57%, Ta 36%"}, {"frequency_cm-1": 129, "symmetry": "Bu (⊥ b)", "relative_intensity": 10, "raman_active": false, "kinetic_energy": "Ce 91%"}, {"frequency_cm-1": 138, "symmetry": "Au (∥ b)", "relative_intensity": 12, "raman_active": false, "kinetic_energy": "Ce 37%, O 34%, Ta 29%"}, {"frequency_cm-1": 153, "symmetry": "Ag", "relative_intensity": null, "raman_active": true, "kinetic_energy": "Ta 62%, O 30%"}, {"frequency_cm-1": 156, "symmetry": "Bg", "relative_intensity": null, "raman_active": true, "kinetic_energy": "O 53%, Ce 31%, Ta 16%"}, {"frequency_cm-1": 158, "symmetry": "Bu (⊥ b)", "relative_intensity": 60, "raman_active": false, "kinetic_energy": "Ta 50%, O 35%, Ce 16%"}, {"frequency_cm-1": 160, "symmetry": "Au (∥ b)", "relative_intensity": 9, "raman_active": false, "kinetic_energy": "Ta 48%, Ce 26%, O 26%"}, {"frequency_cm-1": 176, "symmetry": "Bg", "relative_intensity": null, "raman_active": true, "kinetic_energy": "Ce 48%, O 41%"}, {"frequency_cm-1": 180, "symmetry": "Au (∥ b)", "relative_intensity": 0, "raman_active": false, "kinetic_energy": "Ce 81%, O 17%"}, {"frequency_cm-1": 187, "symmetry": "Au (∥ b)", "relative_intensity": 8, "raman_active": false, "kinetic_energy": "Ta 63%, O 36%"}, {"frequency_cm-1": 195, "symmetry": "Bg", "relative_intensity": null, "raman_active": true, "kinetic_energy": "Ta 63%, O 28%"}, {"frequency_cm-1": 198, "symmetry": "Bu (⊥ b)", "relative_intensity": 65, "raman_active": false, "kinetic_energy": "O 66%, Ta 22%"}, {"frequency_cm-1": 201, "symmetry": "Ag", "relative_intensity": null, "raman_active": true, "kinetic_energy": "O 93%"}, {"frequency_cm-1": 215, "symmetry": "Au (∥ b)", "relative_intensity": 4, "raman_active": false, "kinetic_energy": "O 73%, Ta 17%"}, {"frequency_cm-1": 223, "symmetry": "Bg", "relative_intensity": null, "raman_active": true, "kinetic_energy": "O 41%, Ta 31%, Ce 28%"}, {"frequency_cm-1": 248, "symmetry": "Bu (⊥ b)", "relative_intensity": 12, "raman_active": false, "kinetic_energy": "O 91%"}, {"frequency_cm-1": 249, "symmetry": "Ag", "relative_intensity": null, "raman_active": true, "kinetic_energy": "O 89%"}, {"frequency_cm-1": 267, "symmetry": "Au (∥ b)", "relative_intensity": 61, "raman_active": false, "kinetic_energy": "O 69%, Ta 18%"}, {"frequency_cm-1": 271, "symmetry": "Bg", "relative_intensity": null, "raman_active": true, "kinetic_energy": "O 74%, Ce 15%"}, {"frequency_cm-1": 272, "symmetry": "Bu (⊥ b)", "relative_intensity": 51, "raman_active": false, "kinetic_energy": "O 88%"}, {"frequency_cm-1": 273, "symmetry": "Au (∥ b)", "relative_intensity": 12, "raman_active": false, "kinetic_energy": "O 59%, Ta 35%"}, {"frequency_cm-1": 280, "symmetry": "Ag", "relative_intensity": null, "raman_active": true, "kinetic_energy": "O 93%"}, {"frequency_cm-1": 287, "symmetry": "Bu (⊥ b)", "relative_intensity": 27, "raman_active": false, "kinetic_energy": "O 75%, Ta 22%"}, {"frequency_cm-1": 298, "symmetry": "Bu (⊥ b)", "relative_intensity": 93, "raman_active": false, "kinetic_energy": "O 88%"}, {"frequency_cm-1": 300, "symmetry": "Au (∥ b)", "relative_intensity": 100, "raman_active": false, "kinetic_energy": "O 82%, Ta 18%"}, {"frequency_cm-1": 310, "symmetry": "Au (∥ b)", "relative_intensity": 4, "raman_active": false, "kinetic_energy": "O 87%"}, {"frequency_cm-1": 312, "symmetry": "Ag", "relative_intensity": null, "raman_active": true, "kinetic_energy": "O 99%"}, {"frequency_cm-1": 317, "symmetry": "Bg", "relative_intensity": null, "raman_active": true, "kinetic_energy": "O 80%, Ta 17%"}, {"frequency_cm-1": 333, "symmetry": "Bu (⊥ b)", "relative_intensity": 90, "raman_active": false, "kinetic_energy": "O 90%"}, {"frequency_cm-1": 339, "symmetry": "Ag", "relative_intensity": null, "raman_active": true, "kinetic_energy": "O 80%, Ta 16%"}, {"frequency_cm-1": 361, "symmetry": "Ag", "relative_intensity": null, "raman_active": true, "kinetic_energy": "O 96%"}, {"frequency_cm-1": 362, "symmetry": "Bg", "relative_intensity": null, "raman_active": true, "kinetic_energy": "O 89%"}, {"frequency_cm-1": 363, "symmetry": "Au (∥ b)", "relative_intensity": 4, "raman_active": false, "kinetic_energy": "O 98%"}, {"frequency_cm-1": 372, "symmetry": "Bg", "relative_intensity": null, "raman_active": true, "kinetic_energy": "O 85%"}, {"frequency_cm-1": 383, "symmetry": "Bu (⊥ b)", "relative_intensity": 10, "raman_active": false, "kinetic_energy": "O 98%"}, {"frequency_cm-1": 398, "symmetry": "Bg", "relative_intensity": null, "raman_active": true, "kinetic_energy": "O 94%"}, {"frequency_cm-1": 420, "symmetry": "Ag", "relative_intensity": null, "raman_active": true, "kinetic_energy": "O 99%"}, {"frequency_cm-1": 426, "symmetry": "Au (∥ b)", "relative_intensity": 41, "raman_active": false, "kinetic_energy": "O 98%"}, {"frequency_cm-1": 435, "symmetry": "Bg", "relative_intensity": null, "raman_active": true, "kinetic_energy": "O 93%"}, {"frequency_cm-1": 439, "symmetry": "Au (∥ b)", "relative_intensity": 0, "raman_active": false, "kinetic_energy": "O 99%"}, {"frequency_cm-1": 447, "symmetry": "Ag", "relative_intensity": null, "raman_active": true, "kinetic_energy": "O 96%"}, {"frequency_cm-1": 463, "symmetry": "Bu (⊥ b)", "relative_intensity": 61, "raman_active": false, "kinetic_energy": "O 97%"}, {"frequency_cm-1": 486, "symmetry": "Bg", "relative_intensity": null, "raman_active": true, "kinetic_energy": "O 98%", "motion": "stretches Ta–O"}, {"frequency_cm-1": 499, "symmetry": "Bu (⊥ b)", "relative_intensity": 11, "raman_active": false, "kinetic_energy": "O 99%", "motion": "stretches Ta–O"}, {"frequency_cm-1": 502, "symmetry": "Ag", "relative_intensity": null, "raman_active": true, "kinetic_energy": "O 99%", "motion": "stretches Ta–O"}, {"frequency_cm-1": 549, "symmetry": "Bg", "relative_intensity": null, "raman_active": true, "kinetic_energy": "O 95%"}, {"frequency_cm-1": 555, "symmetry": "Au (∥ b)", "relative_intensity": 21, "raman_active": false, "kinetic_energy": "O 99%"}, {"frequency_cm-1": 564, "symmetry": "Bu (⊥ b)", "relative_intensity": 58, "raman_active": false, "kinetic_energy": "O 100%", "motion": "stretches Ta–O"}, {"frequency_cm-1": 565, "symmetry": "Ag", "relative_intensity": null, "raman_active": true, "kinetic_energy": "O 100%", "motion": "stretches Ta–O"}, {"frequency_cm-1": 587, "symmetry": "Au (∥ b)", "relative_intensity": 24, "raman_active": false, "kinetic_energy": "O 98%", "motion": "stretches Ta–O"}, {"frequency_cm-1": 600, "symmetry": "Bg", "relative_intensity": null, "raman_active": true, "kinetic_energy": "O 97%", "motion": "stretches Ta–O"}, {"frequency_cm-1": 612, "symmetry": "Ag", "relative_intensity": null, "raman_active": true, "kinetic_energy": "O 99%", "motion": "stretches Ta–O"}, {"frequency_cm-1": 620, "symmetry": "Au (∥ b)", "relative_intensity": 6, "raman_active": false, "kinetic_energy": "O 98%", "motion": "stretches Ta–O"}, {"frequency_cm-1": 622, "symmetry": "Bg", "relative_intensity": null, "raman_active": true, "kinetic_energy": "O 99%", "motion": "stretches Ta–O"}, {"frequency_cm-1": 641, "symmetry": "Bu (⊥ b)", "relative_intensity": 23, "raman_active": false, "kinetic_energy": "O 98%", "motion": "stretches Ta–O"}, {"frequency_cm-1": 719, "symmetry": "Ag", "relative_intensity": null, "raman_active": true, "kinetic_energy": "O 96%", "motion": "stretches Ta–O"}, {"frequency_cm-1": 812, "symmetry": "Bu (⊥ b)", "relative_intensity": 8, "raman_active": false, "kinetic_energy": "O 100%", "motion": "stretches Ta–O"}, {"frequency_cm-1": 837, "symmetry": "Au (∥ b)", "relative_intensity": 3, "raman_active": false, "kinetic_energy": "O 99%", "motion": "stretches Ta–O"}, {"frequency_cm-1": 864, "symmetry": "Bg", "relative_intensity": null, "raman_active": true, "kinetic_energy": "O 100%", "motion": "stretches Ta–O"}]}, "structure": {"cell": {"a": 7.667, "b": 5.524, "c": 7.77, "beta": 100.59}, "sites": [["Ce", "4e", 0.1531, 0.2272, 0.3974], ["Ta", "4e", 0.3344, 0.7326, 0.1915], ["O", "4e", 0.1175, 0.518, 0.1694], ["O", "4e", 0.1688, 0.5063, 0.6334], ["O", "4e", 0.3328, 0.658, 0.9456], ["O", "4e", 0.4446, 0.0851, 0.7937]], "relaxed_in": "r²SCAN+U (U = 1 eV on Ce)", "starting_structure": "a measured one from the Crystallography Open Database"}, "ground_state": {"method": "r²SCAN+U", "program": "dft", "energy_above_hull_meV_per_atom": 0, "magnetic_order": "ferromagnetic", "kind_of_order_is_decided_in_this_method": false}, "notes_on_the_results": {"notes": ["The second strongest line, at 298 cm⁻¹, is 93% as strong as the strongest, so a small error could make them change places.", "The Born charges, as means over directions and each element's atoms, are 4.26 for Ce, 7.15 for Ta and −2.85 for O. A line's dipole needn't follow from the mean Born charges, since their principal values run from −5.42 to −1.23 for O.", "The remaining notes are on the crystal's structure and ground state.", "The magnetic order is undecided, since the lowest states are too close to rank with confidence."]}, "run_times": {"this_property": ["r²SCAN+U finite-difference Γ-point phonons with their ground state (24 atoms, 72 k-points, spin-polarised): 61 min on 16 vCPUs (AMD EPYC).", "r²SCAN+U single point with Berry-phase polarisation, 37 runs (24 atoms, 175 k-points, spin-polarised): 3.6 to 12 min each on 16 vCPUs (AMD EPYC), summing to 4.8 h.", "HSE06 single point (24 atoms, 24 k-points, spin-polarised): 20 min on 16 vCPUs (AMD EPYC).", "HSE06 DFPT permittivity and Born charges with their ground state (24 atoms, 24 k-points, spin-polarised): 2.0 h on 32 vCPUs (AMD EPYC).", "Together these used 162 vCPU-hours."]}}